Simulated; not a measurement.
{"formula": "Ba2CaUO6", "space_group": "C2/m", "property": "doping limits", "method": {"name": "r²SCAN supercells of the charged native defects, at one k-point, corrected for their size, and set against HSE06's band edges", "program": "VASP 6.6.1, with our DFT code for the band edges and the permittivity, and pydefect 0.10.1 for the correction", "known_error": "Where two crystals' limits differed by 0.75 eV or more, the one with the lower value had reached the higher measured carrier density in 26 of 26 p-type pairs, mostly against three oxides, and 36 of 47 n-type ones, and in wide gaps the limits can be too hopeful by 0.7 eV or more."}, "notes": ["The limits are from vacancies of Ba, Ca, U and O; the vacancy of a whole UO₆ ion; interstitial Ba, Ca, U and O; the antisites O on Ba, O on Ca, O on U, Ba on O, Ca on O, U on O, U on Ba, U on Ca, Ba on U and Ca on U. Net charges are in brackets, with any spin. With its electrons paired, each is taken at its usual charges, or, if it has none, at growing charges of both signs, up to one that is too great for it, and beyond 4 only as far as its ions' full charges lead. Unpaired electrons are tried where one of those states has a level for them. A listed state needn't be the defect's stable one anywhere in the gap, and at a high charge may include carriers that the host traps beside it. No molecular ion was calculated as an interstitial. The supercell has 60 atoms, and its images lie 10.6 Å apart. There, at one mean-value k-point, away from Γ, VASP relaxed 103 defect structures with PBEsol, and then, with r²SCAN, each defect's best at each charge that it held. A relaxation stops, often at its first step in the second functional, once it is predicted to gain under 4 meV more in the first or 8 meV in the second, and that gain is counted. One that runs out of steps may have up to 50 meV left. The size correction (after Kumagai and Oba) uses a static permittivity of 14.0 to 19.5 by axis.", "A limit is the Fermi level at which the first of these native defects costs nothing, and says nothing of whether a dopant dissolves or is shallow.", "The remaining notes are on the crystal's structure and ground state.", "Where empty 5f levels set the gap, that in r²SCAN can be far narrower than a hybrid functional's, and we haven't tested it against measurement.", "With spin–orbit coupling a gap in r²SCAN is usually too narrow, so it needn't be nearer the real one than the gap without."], "caution": "Some of these results are doubtful; see the notes after them.", "structure": {"cell": {"a": 10.617, "b": 6.117, "c": 6.193, "beta": 125.52}, "sites": [["Ba", "4i", 0.2502, 0, 0.7431], ["Ca", "2a", 0, 0, 0], ["U", "2d", 0, 0.5, 0.5], ["O", "4i", 0.2652, 0, 0.1902], ["O", "8j", 0.0413, 0.2621, 0.3063]], "relaxed_in": "r²SCAN", "starting_structure": "a calculated one from the Alexandria database"}, "values": {"host_band_gap_eV": 4.11, "p_type_limit_above_valence_band_eV": 1.04, "n_type_limit_below_conduction_band_eV": -0.49, "growth_for_these_limits": "the best for each doping", "are_only_lower_bounds": true}, "ground_state": {"method": "r²SCAN", "program": "our DFT code", "energy_above_hull_meV_per_atom": 0, "magnetic_order": "none"}, "notes_on_the_results": {"notes": ["Aligned by the mean electrostatic potential, HSE06's valence-band top lies 0.77 eV below r²SCAN's, and its conduction-band bottom 0.90 eV above r²SCAN's, whose gap is 2.44 eV with the supercell's settings. These values leave out spin–orbit coupling, which narrows the ground state's gap by 0.29 eV. HSE06 can make a gap this wide too narrow, and both limits too hopeful. In our tests the limits were up to 0.7 eV too hopeful in main-group oxides and nitrides, and the gaps fell shortest in salts, while those of titanates and a tantalate were about right. The chemical potentials are bounded by the crystal's competing phases, calculated in our DFT code with r²SCAN at 0 K, and by O₂ at 1000 K and 1 bar, with free energies from CODATA and the NIST-JANAF tables. Any lower form of its own formula is ignored.", "p-type limit: 1.04 eV, counted from the valence-band top into the gap. With the Fermi level there, U on Ca (4+) costs nothing. This is in the growth that favours p-type doping most, with chemical potentials, counted from the elements at 0 K, of −4.42 eV for Ba, −5.34 eV for Ca, −13.16 eV for U and −1.10 eV for O, in equilibrium with O₂ gas at 1000 K and 1 bar, solid CaO from the Materials Project and solid BaO from the Materials Project.", "In that growth, with the Fermi level at the valence-band top, the formation energies, in the order in which the donors would pin it, are −4.16 eV for U on Ca (4+), −2.55 eV for U on Ca (3+, spin 1/2), −1.33 eV for the O vacancy (2+), −3.47 eV for the UO₆ vacancy (6+), 0.03 eV for U on Ba (4+), 1.18 eV for Ba on O (4+), 1.13 eV for U on Ba (3+, spin 1/2), 3.76 eV for interstitial U (6+), 1.46 eV for interstitial Ca (2+), 4.07 eV for interstitial U (5+, spin 1/2), 2.95 eV for Ba on O (3+, spin 1/2), 1.01 eV for the O vacancy (+, spin 1/2), 2.77 eV for interstitial Ba (2+), 5.72 eV for Ca on O (2+), 5.74 eV for O on Ca (2+), 8.09 eV for O on Ba (2+), 4.84 eV for O on Ca (+, spin 1/2), 11.00 eV for O on U (2+) and 6.68 eV for O on Ba (+, spin 1/2). Where a defect costs more at a greater charge, by these energies it never takes that charge with the Fermi level in the gap. For a lower form of interstitial Ba (2+), a lower form of interstitial U (6+), Ba on O (2+), a lower form of Ba on O (4+), a lower form of Ca on O (2+), Ca on O (4+), Ca on O (3+), U on O (4+), U on O (6+) and U on O (8+) there is only a rough estimate from PBEsol, by which each would pin the Fermi level later. U on Ca (4+) has 6 O at 2.08 Å, where Ca had 6 O at 2.33 Å.", "n-type limit: −0.49 eV, counted from the conduction-band bottom into the gap, and so inside the band. Only with the Fermi level there would Ca on U (4−) cost nothing. In a gap this wide, the error in that edge leaves it open whether n-type doping is hindered. This is in the growth that favours n-type doping most, with chemical potentials, counted from the elements at 0 K, of −1.30 eV for Ba, −2.22 eV for Ca, −3.81 eV for U and −4.22 eV for O, in equilibrium with solid CaO from the Materials Project, solid BaO from the Materials Project and solid Ba₃CaU₂O₉ from Alexandria. The limit depends on how stable solid Ba₃CaU₂O₉ really is, for which only a predicted structure was used.", "In that growth, with the Fermi level at the conduction-band bottom, the formation energies, in the order in which the acceptors would pin it, are 1.95 eV for Ca on U (4−), 1.39 eV for the Ba vacancy (2−), 1.43 eV for the Ca vacancy (2−), 6.41 eV for the U vacancy (6−), 4.42 eV for O on Ba (4−), 2.25 eV for interstitial O (2−), 4.69 eV for Ba on U (4−), 3.95 eV for Ca on U (3−, spin 1/2), 7.74 eV for the U vacancy (5−, spin 1/2), 5.54 eV for O on Ba (3−, spin 1/2), 5.93 eV for O on Ca (3−, spin 1/2), 6.05 eV for Ba on U (3−, spin 1/2), 6.07 eV for O on Ba (2−), 6.35 eV for O on Ca (2−), 12.88 eV for O on U (4−, spin 1), 3.66 eV for interstitial O (−, spin 1/2), 14.18 eV for O on U (3−, spin 1/2), 5.22 eV for the Ba vacancy (−, spin 1/2), 16.47 eV for O on U (2−), 9.01 eV for O on Ca (−, spin 1/2), 9.86 eV for O on Ba (−, spin 1/2) and 18.53 eV for O on U (−, spin 1/2). For O on U (6−) and O on U (5−) there is only a rough estimate from PBEsol, by which each would pin the Fermi level later. Ca on U (4−) has 6 O at 2.27 Å, where U had 6 O at 2.09 Å.", "O on Ba (4+), O on Ba (3+), O on Ca (4+), O on Ca (3+), O on U (4+), O on U (3+) and O on U (+) are left out, since each doesn't hold that charge here, and takes electrons from the valence band or from distant atoms. Interstitial Ca (+), U on O (2+), O on Ca (4−), O on U (8−), Ba on O (2−), Ca on O (2−), Ca on O (−), U on O (2−) and U on O (−) are left out, since each doesn't hold that charge here, and gives electrons to the conduction band or to distant atoms. Whether a defect holds a charge was tested only in PBEsol or r²SCAN, so a state that is left out might be held with the Fermi level between r²SCAN's band edge and HSE06's. The n-type limit lies beyond r²SCAN's own band edge, so such a state could pin the Fermi level sooner. One of the runs for each of U on O (2+), O on Ca (4−) and O on U (8−) gave no usable energy, so a cheaper form may have been missed. A hole or an electron in a wide orbital that is made of a band's own states is taken to move with that band's edge from r²SCAN to HSE06. The formation energies above include that change, which is 3.10 eV for O on Ba (2+), 1.55 eV for O on Ba (+, spin 1/2), 1.55 eV for O on Ca (2+), 3.10 eV for O on U (2+), 0.77 eV for the Ba vacancy (−, spin 1/2) and 0.77 eV for O on Ba (−, spin 1/2).", "A self-trapped electron in the perfect crystal, which isn't counted here, costs nothing with the Fermi level 0.79 eV below the conduction-band bottom, so by this method it pins the Fermi level there first.", "Another form of this crystal is 1 meV per atom lower, so this one may be unstable to a distortion that this supercell can't hold."]}, "run_times": {"this_property": ["Our DFT code, r²SCAN single point (10 atoms, 60 k-points): 7 s on 4 vCPUs (Intel Xeon).", "Our DFT code, HSE06 single point with band energies (10 atoms, 60 k-points, bands at 7 k-points): 62 s on 16 vCPUs (Intel Xeon).", "Our DFT code, r²SCAN single point with band energies (10 atoms, 5×5×5 k-mesh, bands at 4 k-points): 13 s on 4 vCPUs (Intel Xeon).", "Our DFT code, r²SCAN DFPT Γ-point phonons, permittivity and Born charges with their ground state (10 atoms, 108 k-points, 288-point k-mesh for the field's response in a reduced basis, 768-point k-mesh for the sum of the electric susceptibility): 11 min on 16 vCPUs (Intel Xeon).", "pydefect, finite-size charge corrections, 143 runs: 1 to 5 s each on 4 vCPUs (AMD EPYC), summing to 6.0 min.", "Its runs, timed or not, include those on the perfect crystal, and any on an element, but not those behind its hull of competing phases."]}}